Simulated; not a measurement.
{"formula": "V2MnGa", "space_group": "Immm", "property": "relaxed structure and formation energy", "method": {"name": "r²SCAN", "program": "dft", "known_error": "On magnetic metals in our tests, it missed measured formation enthalpies by 0.08 eV per atom and volumes by 2% on average. Its competing phases and elements may have used any of our builds. Put on one zero, their energies agreed within 0.13 meV per atom in nine of ten, but about one magnetic run in fifty ended in another state."}, "notes": ["A learned potential took the relaxation's first steps, and DFT finished it. No distortion of lower symmetry was looked for, except any that an order of spins or orbitals brings, so the crystal may be unstable against one.", "The hull is built from a list of measured and predicted phases of these elements, in the same method. Most of those were relaxed by a learned potential and then loosely by DFT, which in a few left the potential's cell as it was.", "In our tests the cohesive energies of 22 transition metals missed by 0.4 eV per atom on average, and a compound carries its elements' errors in proportion.", "The states at the Fermi level are averaged over about 0.1 eV.", "The formation energy is relative to bcc V, antiferromagnetic δ-Mn (lower in r²SCAN than its usual form) and α-Ga.", "Our list of phases has no other structure of this formula, so none was compared.", "r²SCAN can give a metal moments that are too large, or that the real one lacks, and can choose the wrong order.", "r²SCAN's large moments on V made several metals' volumes over 5% too large in our tests."], "structure": {"cell": {"a": 3.18, "b": 4.133, "c": 8.375}, "sites": [["V", "4i", 0, 0, 0.2425], ["Mn", "2b", 0, 0.5, 0.5], ["Ga", "2d", 0.5, 0, 0.5]], "relaxed_in": "r²SCAN", "before_relaxation": {"source": "a calculated one from the Alexandria database", "space_group": "Immm", "cell": {"a": 3.062, "b": 4.105, "c": 8.19}, "sites": [["V", "4i", 0, 0, 0.2322], ["Mn", "2b", 0, 0.5, 0.5], ["Ga", "2d", 0.5, 0, 0.5]]}}, "values": {"formation_energy_eV_per_atom": -0.253, "energy_above_hull_meV_per_atom": 41, "cohesive_energy_eV_per_atom": 4.11, "band_gap_eV": 0.0, "states_at_fermi_level_per_eV_per_atom": 0.89, "unenhanced_sommerfeld_coefficient_mJ_per_K2_per_mol_of_atoms": 2.1, "density_g_per_cm3": 6.84, "volume_Å3_per_atom": 13.76, "magnetic_order": "antiferromagnetic", "kind_of_order_is_decided_in_this_method": true, "net_moment_μB_per_formula_unit": 0.0, "dimensions_of_bonding": 3, "is_polar": false, "nearest_neighbours_Å": {"V–Mn": 2.58, "Mn–Ga": 2.61}, "neighbours": {"V": "4 Mn (2 at 2.58 and 2 at 2.99 Å), 6 V (4 at 2.61 and 2 at 3.18 Å) and 4 Ga (2 at 2.68 and 2 at 2.90 Å)", "Mn": "8 V (4 at 2.58 and 4 at 2.99 Å) and 4 Ga at 2.61 Å", "Ga": "4 Mn at 2.61 Å and 8 V (4 at 2.68 and 4 at 2.90 Å)"}, "shortest_distances_of_other_pairs_Å": {"Mn–Mn": 3.18, "Ga–Ga": 3.18}, "lowest_mixture_of_other_formulas": [{"formula": "V3Ga", "space_group": "Fm-3m", "share_of_atoms": 0.5, "formation_energy_eV_per_atom": -0.278, "structure_is_from": "our own calculations"}, {"formula": "Mn2VGa", "space_group": "Fm-3m", "share_of_atoms": 0.5, "formation_energy_eV_per_atom": -0.311, "structure_is_from": "the Materials Project"}], "energy_above_that_mixture_meV_per_atom": 41}, "run_times": {"relaxation_and_ground_state": ["The learned potential PET-OMat, first guess at the structure, which DFT may not use (4 atoms): 11 s on 4 vCPUs (AMD EPYC).", "r²SCAN single point, 7 runs (4 atoms, spin-polarised): from 11 s (147 k-points) to 2.1 min (768 k-points, light settings) on 4 vCPUs, summing to 7.3 min.", "r²SCAN relaxation, 7 runs (spin-polarised): from 12 s (4 atoms, 768 k-points, 6 steps) to 23 s (4 atoms, 3,969 k-points, 5 steps) on 16 vCPUs (AMD EPYC), summing to 1.9 min.", "r²SCAN single point, 13 runs (light settings): from 7 s (4 atoms, 960 k-points) to 22 s (4 atoms, 960 k-points, spin-polarised) on 4 vCPUs, summing to 2.7 min.", "r²SCAN single point, 12 runs (8 atoms, spin-polarised): from 6 s (780 k-points) to 11 s (512 k-points, light settings) on 16 vCPUs, summing to 1.7 min.", "r²SCAN single point with band energies (8 atoms, 780 k-points, bands at 342 k-points, spin-polarised): 15 s on 16 vCPUs (AMD EPYC).", "Together these used 1.7 vCPU-hours."]}}